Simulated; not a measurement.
{"formula": "MoS2", "space_group": "P6_3/mmc", "property": "lattice thermal conductivity", "of": {"temperature_K": 600}, "method": {"name": "the phonons' Boltzmann equation with three-phonon, four-phonon and isotope scattering, and wave-like tunnelling between branches, on forces from r²SCAN+rVV10", "program": "The DFT code, phono3py 4.13 and FourPhonon 1.3, with our own scripts for the force constants", "known_error": "In our test of r²SCAN+rVV10 near 300 K on 14 crystals of layers or chains, and none of molecules, it was typically a factor of 1.4 from the measured value, and mostly too high."}, "notes": ["The conductivity is a mean over directions, for the perfect lattice as it is at 0 K, whether or not that survives to this temperature.", "The force constants were fitted to the forces in 92 randomly displaced supercells, with Born charges found by perturbation theory with r²SCAN.", "Across weak bonds the value is the least sure: in three layered crystals, other random supercells moved it by 11 to 24%, and the ratio of the best direction to the worst by up to 37%.", "The strongest bonds set the cubic forces' share, which says little of a loosely held atom.", "The carriers' medians are weighted by the heat that each mode carries, and that of the free path needn't be the product of the other two. These medians follow whichever modes still carry the heat, so more scattering can raise them.", "The carriers' speed along a direction is only its part that way, and the figures that name no direction are of the mean.", "Branches are counted from the lowest at each wavevector.", "The phonons' mesh has 2,205 wavevectors, and a listed mode's share of the heat is that of all its equivalent wavevectors together. The modes nearest Γ also stand for the longer waves that the mesh misses, so their shares, and those of the lowest frequencies, depend on the mesh.", "The grains' walls are taken to scatter every phonon.", "Wavevectors q are in the reciprocal axes of the conventional cell."], "caution": "The crystal's structure or ground state is in some doubt; see the notes after the results.", "structure": {"cell": {"a": 3.173, "c": 12.435}, "sites": [["Mo", "2c", "1/3", "2/3", 0.25], ["S", "4f", "1/3", "2/3", 0.6249]], "relaxed_in": "r²SCAN+rVV10", "starting_structure": "a measured one from the Crystallography Open Database"}, "values": {"conductivity_W_per_m_K": 34, "conductivity_by_axis_W_per_m_K": {"a": 49, "b": 49, "c": 2.1}, "isotopically_pure_conductivity_W_per_m_K": 37, "conductivity_in_100_nm_grains_W_per_m_K": 19, "lattice_thermal_diffusivity_mm2_per_s": 15, "isochoric_heat_capacity_MJ_per_m3_K": 2.19, "heat_carriers": {"median_free_path_nm": 74, "median_speed_km_per_s": 3.7, "median_lifetime_ps": 15, "percent_of_heat_capacity_that_carries_half_the_heat": 4.8}, "heat_carriers_along_the_best_direction": {"median_speed_km_per_s": 3.3, "median_lifetime_ps": 15, "percent_of_heat_capacity_that_carries_half_the_heat": 2.9}, "heat_carriers_along_the_worst_direction": {"median_speed_km_per_s": 1.7, "median_lifetime_ps": 48, "percent_of_heat_capacity_that_carries_half_the_heat": 0.1}, "frequency_below_which_heat_is_carried_cm-1": {"50%": 112, "90%": 172}, "percent_of_heat_by_frequency_cm-1": {"0 to 40": 6, "40 to 60": 12, "60 to 80": 12, "80 to 100": 9, "100 to 120": 16, "120 to 140": 17, "140 to 160": 12, "160 to 180": 9, "180 to 200": 2, "over 200": 5}, "percent_of_heat_by_branch": {"1": 18, "2": 17, "3": 14, "4": 16, "5": 18, "6": 15, "7 to 18": 2}, "modes_that_carry_the_most_heat": [{"branch": 4, "at": "q = (1/21, 0, 1/5)", "equivalent_wavevectors": 12, "frequency_cm-1": 41, "speed_km_per_s": 6.6, "lifetime_ps": 49, "percent_of_heat": 2.2}, {"branch": 4, "at": "q = (1/21, 0, 0)", "equivalent_wavevectors": 6, "frequency_cm-1": 40, "speed_km_per_s": 6.9, "lifetime_ps": 56, "percent_of_heat": 1.5}, {"branch": 5, "at": "q = (1/21, 1/21, 1/5)", "equivalent_wavevectors": 12, "frequency_cm-1": 69, "speed_km_per_s": 6.5, "lifetime_ps": 33, "percent_of_heat": 1.3}, {"branch": 5, "at": "q = (1/21, 0, 2/5)", "equivalent_wavevectors": 12, "frequency_cm-1": 45, "speed_km_per_s": 6.0, "lifetime_ps": 38, "percent_of_heat": 1.2}, {"branch": 2, "at": "q = (1/21, 0, 1/5)", "equivalent_wavevectors": 12, "frequency_cm-1": 26, "speed_km_per_s": 3.9, "lifetime_ps": 75, "percent_of_heat": 1.1}, {"branch": 5, "at": "q = (2/21, 1/21, 1/5)", "equivalent_wavevectors": 24, "frequency_cm-1": 102, "speed_km_per_s": 6.0, "lifetime_ps": 16, "percent_of_heat": 1.0}, {"branch": 5, "at": "q = (1/21, 1/21, 2/5)", "equivalent_wavevectors": 12, "frequency_cm-1": 71, "speed_km_per_s": 6.3, "lifetime_ps": 29, "percent_of_heat": 1.0}, {"branch": 5, "at": "q = (2/21, 1/21, 2/5)", "equivalent_wavevectors": 24, "frequency_cm-1": 103, "speed_km_per_s": 5.9, "lifetime_ps": 16, "percent_of_heat": 0.9}], "heat_capacity_weighted_anharmonic_linewidth_percent_of_frequency": 0.44, "cubic_forces_at_classical_thermal_displacements_percent_of_harmonic": 16, "four_phonon_percent_of_heat_carrying_phonons_scattering": 4, "tunnelling_percent_of_conductivity": 0}, "measured": ["The measured thermal conductivity of the lattice is 4.75 W/(m K), along c, at room temperature, by time-domain thermoreflectance, on a natural crystal (Jiang et al., arXiv:1704.02358, 2017).", "The measured thermal conductivity of the lattice is about 105 W/(m K), in the basal plane, by time-domain thermoreflectance, on a natural crystal (Zhu et al., Nature Communications, 2016).", "Defects scatter too, so a real sample's value tends to lie below a perfect crystal's."], "ground_state": {"method": "r²SCAN+rVV10", "program": "dft", "energy_above_hull_meV_per_atom": 0, "magnetic_order": "none"}, "notes_on_the_results": {"notes": ["The conductivity would be 5% higher without four-phonon scattering, and 17% lower in the relaxation-time approximation.", "Our own correction for the longest sound waves, which phono3py's mesh samples poorly, gives 3% of the conductivity.", "A separate calculation of its harmonic spectrum, by frozen waves, found no imaginary mode at its own wavevectors.", "The remaining notes are on the crystal's structure and ground state.", "At its size, the gap in r²SCAN+rVV10 is typically 20 to 40% too narrow, by our tests, and can be under half the real one."]}, "run_times": {"this_property": ["Drawing of randomly displaced supercells: 1 s on 4 vCPUs (AMD EPYC).", "r²SCAN+rVV10 single point, 64 runs: from 20 s (30 atoms, 12 k-points) to 1.8 min (30 atoms, 24 k-points) on 16 vCPUs (Intel Xeon), summing to 47 min.", "r²SCAN+rVV10 single point, 32 runs: from 46 s (18 atoms, 24 k-points) to 2.4 min (24 atoms, 18 k-points) on 4 vCPUs (Intel Xeon), summing to 46 min.", "r²SCAN DFPT permittivity and Born charges with their ground state (6 atoms, 243 k-points, 400-point k-mesh for the field's response in a reduced basis): 81 s on 4 vCPUs (Intel Xeon).", "phono3py and FourPhonon, phonon Boltzmann transport with three-phonon scattering and randomly sampled four-phonon processes, after a fit of force constants to given forces (6 atoms, 2,205 three-phonon q-points): 5.0 min on 16 vCPUs (AMD EPYC).", "Together these used 17 vCPU-hours."]}}